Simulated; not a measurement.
{"formula": "K3SnAs3", "space_group": "Cm", "property": "band gap", "method": {"name": "HSE06, without phonons or spin–orbit coupling, but for the values that name the coupling", "program": "dft", "known_error": "In our tests HSE06 closed several narrow gaps, of up to 0.3 eV, and an optical one of 0.75 eV. A zero can also be false where the real crystal has a lower symmetry."}, "values": {"band_gap_eV": 0.0, "band_gap_with_spin_orbit_eV": 0.0}, "structure": {"cell": {"a": 16.722, "b": 3.947, "c": 6.599, "beta": 96.52}, "sites": [["K", "2a", 0, 0, 0], ["K", "2a", 0.2893, 0, 0.7563], ["K", "2a", 0.5808, 0, 0.5071], ["Sn", "2a", 0.3728, 0, 0.2609], ["As", "2a", 0.2075, 0, 0.2534], ["As", "2a", 0.6653, 0, 0.0265], ["As", "2a", 0.9149, 0, 0.5202]], "relaxed_in": "r²SCAN+rVV10", "starting_structure": "a calculated one, made by putting other elements into a structure from the Materials Project or the Crystallography Open Database and relaxing it with the learned potential PET-OMat"}, "ground_state": {"method": "r²SCAN+rVV10", "program": "dft", "energy_above_hull_meV_per_atom": 56, "band_gap_eV": 0.0, "band_gap_with_spin_orbit_eV": 0.0, "magnetic_order": "none"}, "notes_on_the_results": {"notes": ["The bands touch, cross or nearly do, so any gap is under 0.05 eV.", "The band edges aren't followed once the gap has closed, so how far the bands overlap or have crossed is unknown.", "When HSE06 is made self-consistent with spin–orbit coupling, any gap is still under 0.05 eV."]}, "run_times": {"this_property": ["HSE06 single point with band energies (7 atoms, 80 k-points, bands at 8 k-points): 18 s on 16 vCPUs (AMD EPYC).", "HSE06+SOC single point with band energies (7 atoms, 80 k-points, bands at 3 k-points): 5.5 min on 16 vCPUs (Intel Xeon).", "Together these used 92 vCPU-minutes."]}}